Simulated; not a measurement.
{"material": "amorphous Si₅₆Ca₄₄ oxide", "nominal_atomic_percent": {"Ca": 17.19, "O": 60.94, "Si": 21.88}, "how_its_cells_were_made": "The learned potential PET-MAD-S 1.6 cooled 6 melts of about 100 atoms (starting temperature 3600 to 4000 K) at 79 to 88 K/ps, with its pressure corrected to DFT's, to 45% of their starting temperature, and then to 300 K in a few ps. VASP, in r²SCAN+rVV10 without spin, then relaxed each glass's atoms and volume at 0 K. Springs kept the hot anions from pairing. So fast a quench leaves more disorder than a real glass has, and the composition may really crystallise or unmix.", "cell": "Number 2 of 6. One cell's values scatter about the glass's.", "atoms_in_the_cell": {"Ca": 17, "O": 61, "Si": 22}, "structure": {"method": "A learned potential's quench, last relaxed in r²SCAN+rVV10 by our DFT code.", "cubic_cell_side_angstrom": 11.228, "positions_angstrom": {"Ca": [[1.25, 10.72, 2.99], [7.24, 0.18, 1.93], [7.43, 10.47, 9.33], [0.56, 4.44, 8.3], [5.87, 6.84, 9.93], [2.63, 2.17, 4.51], [8.24, 7.62, 7.29], [3.0, 1.75, 9.68], [0.87, 4.74, 5.04], [3.39, 6.52, 6.26], [9.64, 6.84, 10.41], [10.58, 9.11, 1.12], [2.86, 10.83, 6.51], [9.39, 8.36, 3.9], [3.98, 4.76, 1.73], [2.27, 8.78, 9.43], [7.45, 11.04, 6.11]], "O": [[3.65, 9.58, 2.01], [5.96, 4.98, 2.52], [0.55, 10.87, 0.74], [4.22, 6.26, 8.44], [1.79, 11.06, 9.56], [11.02, 2.78, 0.95], [2.22, 6.48, 1.46], [6.85, 7.24, 3.65], [0.95, 8.48, 2.8], [7.88, 0.26, 4.0], [5.26, 10.37, 6.53], [5.33, 7.79, 5.87], [0.65, 7.8, 10.89], [8.36, 9.38, 1.87], [7.93, 5.71, 9.54], [2.03, 5.79, 10.0], [5.57, 9.51, 3.81], [11.1, 0.26, 7.49], [10.32, 10.47, 3.6], [1.17, 3.1, 9.97], [7.66, 8.85, 5.4], [5.08, 0.49, 2.56], [5.59, 2.4, 9.6], [10.12, 7.36, 5.79], [9.74, 4.34, 2.5], [7.62, 3.43, 10.92], [0.36, 8.85, 7.48], [7.71, 3.43, 8.28], [3.94, 8.23, 10.83], [3.11, 4.09, 5.87], [7.11, 6.98, 1.02], [1.12, 0.69, 5.27], [4.45, 5.01, 10.74], [0.34, 5.98, 3.18], [5.69, 2.44, 1.08], [9.92, 3.84, 9.82], [6.01, 9.32, 0.79], [2.6, 6.59, 4.13], [9.66, 1.69, 2.83], [6.21, 8.54, 8.28], [3.23, 1.72, 7.14], [4.8, 7.26, 1.95], [5.37, 3.22, 7.12], [8.17, 8.6, 10.57], [9.0, 9.78, 7.68], [3.23, 10.94, 4.22], [7.23, 0.78, 10.97], [10.62, 1.23, 10.16], [1.15, 6.27, 6.82], [3.51, 1.06, 0.44], [0.25, 2.9, 6.61], [3.57, 2.7, 2.59], [3.16, 3.92, 8.52], [10.68, 10.0, 9.67], [6.94, 0.99, 7.87], [0.65, 3.05, 3.5], [9.65, 7.04, 1.78], [10.27, 6.68, 8.29], [0.03, 5.46, 0.55], [9.75, 1.15, 5.48], [3.49, 8.76, 7.48]], "Si": [[9.45, 0.55, 3.98], [6.31, 8.37, 4.68], [10.98, 2.74, 10.58], [10.46, 5.7, 2.0], [11.13, 7.28, 7.04], [3.54, 5.24, 9.46], [3.73, 3.24, 7.1], [10.55, 10.06, 8.02], [6.54, 2.22, 10.95], [4.37, 10.42, 3.23], [5.08, 8.92, 7.17], [1.63, 7.04, 2.96], [8.28, 4.14, 9.62], [7.49, 8.57, 0.8], [11.21, 1.34, 6.23], [6.22, 6.49, 2.33], [4.51, 8.59, 1.03], [6.41, 2.45, 8.14], [0.41, 11.17, 10.4], [4.34, 1.68, 1.63], [10.63, 2.94, 2.5], [1.31, 6.42, 0.1]]}}, "density": {"method": "The volume that VASP's r²SCAN+rVV10 gave after the learned potential's quench.", "known_error": "It was 4% from the measured density (root mean square) in 45 oxide glasses and dense films.", "g_per_cm3": 2.67}, "thermal_conductivity": {"method": "Calculated by the harmonic theory of Allen and Feldman, in r²SCAN+rVV10 without spin, by our plane-wave PAW DFT code. That relaxed the cell's atoms again at its volume, to 0.003 eV/Å, and found its force constants by perturbation theory, at 500 eV and Γ. They were interpolated to 4×4×4 wavevectors, with the long-ranged forces of the Born charges. A mode's diffusivity sums its couplings to the others by the heat flux, and we gave that sum's delta function a Gaussian's standard deviation of 1.3 meV, which is four spacings of the lower half of the modes. The modes have Bose–Einstein statistics, and the structure is frozen at every temperature. Anharmonicity, the long free paths of sound waves, any electrons' heat and a film's interfaces are left out.", "known_error": "It usually reads low, and it failed its check on films. For about 55 bulk oxide glasses at room temperature, it gave a median 0.8 of the measured value, and 0.65 to 1.1 for eight in ten. About a quarter of those were measured as diffusivities, which we multiplied by our own heat capacities. For 19 oxide and nitride films the median was 0.8 too, but that range was 0.5 to 1.6, and it predicted the changes between one laboratory's films no better than assuming none. In–Zn and In–Ga–Zn oxides read 0.45 to 0.75, and no oxide of Hf or Zr could be checked. Other temperatures are nearly unchecked, and the cold values can be much lower still, as Si₃N₄'s was at 100 K.", "at_300_k_w_per_m_k": 0.759, "along_x_y_and_z_at_300_k_w_per_m_k": [0.69, 0.721, 0.866], "by_temperature_w_per_m_k": {"100 K": 0.43, "150 K": 0.568, "200 K": 0.655, "250 K": 0.715, "300 K": 0.759, "400 K": 0.818, "500 K": 0.855, "600 K": 0.878}}, "dielectric_response": {"method": "Perturbation theory in r²SCAN+rVV10 by our DFT code, on a shifted 2×2×2 mesh, with the ions' part from the harmonic modes at Γ. One soft mode can dominate that part in a cell.", "known_error": "These weren't themselves checked against measurements. In 356 oxide cells both constants were a median 2% above those of a method in VASP, whose static constant erred by about 25% against measured oxides. That one was 1.6 to 1.8 times too high for five of nine films with much La or Zr, and only 0.4 to 0.6 of the four highest measured constants, those of Nb₂O₅, SrTa₂O₆, LaLuO₃ and a bismuth borate.", "electronic_dielectric_constant": 2.56, "static_dielectric_constant": 8.54, "mean_born_charges_e": {"Ca": 2.35, "O": -1.75, "Si": 3.03}}, "run_times": ["r²SCAN+rVV10 relaxation, perturbation theory with a field and Allen–Feldman sums in our DFT code (100 atoms): 440 s on 16 vCPUs (AMD EPYC)."]}